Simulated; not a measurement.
{"molecule": "Ta(NH2)2", "what": "The cross section and rate for the ionisation of diamidotantalum by electrons, with its polarisability, in the gas", "formula": "H4N2Ta", "ligands": {"NH2": "amido"}, "about": "Each species is calculated as one molecule in vacuum, in its lowest form found. Molecules are chosen to fill series, and some have never been made.", "series": ["The ions of M(NH2)2, in the gas", "The ions of Ta(NH2)X, in the gas", "The ions of TaX2, in the gas", "The ions of TaF₂₋ₙ(NH2)ₙ, in the gas", "The ions of TaCl₂₋ₙ(NH2)ₙ, in the gas", "The ions of Ta(NH2)ₙ, in the gas"], "method": {"structure": "The lowest form found of the neutral, a doublet, from starts that the learned potential OrbMol-v2 proposed. It was relaxed in ωB97X-D3(BJ), in PySCF.", "cross_section": "The binary-encounter-Bethe (BEB) model of Kim and Rudd (Phys. Rev. A 50, 3954), a formula with no fitted constant, on the binding and kinetic energies of Hartree–Fock orbitals from PySCF 2.15.1. Those are in def2-TZVP. The level with the largest share (98%) of the orbital that ωB97X-D3(BJ)'s ion lacks is moved to ωB97M-V's vertical ionisation energy, as is any that lies above that, and the others keep Hartree–Fock's energies, which are often too deep. The rates depend strongly on those levels, so they're rougher than the peak. It's the total over all the ions that a collision gives, but leaves out excitation followed by autoionisation. Orbitals of like energies are listed together. Atoms beyond Ne have that basis uncontracted, and SBKJC core potentials, after Huo and Kim (Chem. Phys. Lett. 319, 576). Ionisation from those cores is left out.", "on_G₀W₀'s_levels": "The same sum, on ωB97X-D3(BJ)'s orbitals in that basis, with their binding energies from PySCF's G₀W₀ (density-fitted, by analytic continuation), and with no level moved. Each estimates a band of the photoelectron spectrum, without spin–orbit coupling, though beyond about 20 eV a real band often breaks up into satellites. Levels that DFT puts deeper than 40 eV only keep DFT's energies, and are marked so. A level's make-up is Löwdin's, in the free atoms' orbitals. Each spin has levels of its own, which only roughly stand for the ion's multiplets.", "dipole_and_polarisability": "ωB97M-V without its VV10 term, in PySCF, with all electrons in x2c-TZVPPall and diffuse functions. The polarisability is the electronic part alone, from the dipole in small static fields."}, "checks_against_measurements": ["On 1 measured peak cross section of a transition metal's compound, BEB on Hartree–Fock's levels is off by 0.30 Å² (2.0%), but that is too few to judge. BEB on G₀W₀'s levels is off by 9.7%.", "The rates, and the cross sections away from the peak, aren't checked.", "On 23 measured first photoelectron bands of transition metals' compounds (mostly closed shells), G₀W₀ is off by a mean of 0.25 eV (2.6%) and at most 0.7 eV, which passes the limit of 5% that was set beforehand. Their deeper levels aren't checked.", "On 16 measured polarisabilities (of hydrides, halides, three metallocenes and OsO4), ωB97M-V is off by a mean of 0.31 Å³ (3.6%), which passes the limit of 6% that was set beforehand, as do its trends. It had no case like this one, so this counts as unchecked."], "vertical_ionisation_energy_eV": {"ωB97M-V": 6.67, "PBE0-D3(BJ)": 6.42, "r²SCAN-D4": 6.39, "B2GP-PLYP-D3(BJ)": 6.54, "CCSD(T)": 6.65}, "Hartree–Fock_orbitals_[binding_eV,kinetic_eV,electrons]": [[6.0, 15.4, 1, "moved to the ionisation energy"], [7.4, 22.3, 1], [8.8, 40.5, 1], [10.8, 37.3, 1], [11.1, 39.1, 1], [11.6, 37.2, 2], [14.4, 46.2, 2], [15.7, 41.1, 2], [17.8, 35.1, 4], [30.0, 50.9, 3], [30.5, 50.4, 1], [47.8, 47.2, 2], [49.8, 46.0, 4], [88.0, 35.9, 2], [422.9, 601.9, 4]], "BEB_cross_section_Å²": {"8 eV": 0.464, "10 eV": 1.4, "12 eV": 2.37, "15 eV": 3.89, "20 eV": 6.11, "30 eV": 8.87, "50 eV": 10.7, "70 eV": 11.0, "100 eV": 10.4, "200 eV": 8.13, "500 eV": 4.74, "1000 eV": 2.87}, "its_peak": {"eV": 65, "Å²": 11.0}, "BEB_rate_coefficient_for_Maxwellian_electrons_m³_per_s": {"kT = 2 eV": {"value": 1.5e-15, "with_the_methods'_highest_and_lowest_ionisation_energies": [1.5e-15, 1.7e-15]}, "kT = 3 eV": {"value": 6.9e-15, "with_the_methods'_highest_and_lowest_ionisation_energies": [6.9e-15, 7.5e-15]}, "kT = 5 eV": {"value": 2.8e-14, "with_the_methods'_highest_and_lowest_ionisation_energies": [2.8e-14, 3e-14]}, "kT = 10 eV": {"value": 1e-13, "with_the_methods'_highest_and_lowest_ionisation_energies": [1e-13, 1.1e-13]}}, "on_G₀W₀'s_levels": {"G₀W₀_levels_[binding_eV,kinetic_eV,electrons,make-up]": [[6.2, 19.2, 1, "61% Ta 6s, 34% Ta 5d"], [6.7, 38.5, 1, "96% Ta 5d"], [7.0, 21.0, 1, "58% Ta 6s, 37% Ta 5d"], [10.0, 39.5, 2, "94% N 2p"], [10.7, 38.3, 2, "77% N 2p, 22% Ta 5d"], [13.0, 47.6, 2, "70% N 2p"], [14.2, 42.0, 2, "70% N 2p"], [16.7, 35.8, 4, "64% N 2p, 30% H 1s"], [26.1, 51.4, 4, "61% N 2s, 29% H 1s"], [44.1, 46.6, 3, "98% Ta 5p", "DFT's"], [44.8, 46.3, 3, "98% Ta 5p", "DFT's"], [78.9, 36.5, 2, "98% Ta 5s", "DFT's"], [391.7, 601.4, 4, "100% N 1s", "DFT's"]], "BEB_cross_section_Å²": {"8 eV": 0.911, "10 eV": 2.11, "12 eV": 3.43, "15 eV": 5.25, "20 eV": 7.84, "30 eV": 10.8, "50 eV": 12.8, "70 eV": 12.9, "100 eV": 12.1, "200 eV": 9.34, "500 eV": 5.38, "1000 eV": 3.24}, "its_peak": {"eV": 62, "Å²": 12.9}, "BEB_rate_coefficient_for_Maxwellian_electrons_m³_per_s": {"kT = 2 eV": 2.4e-15, "kT = 3 eV": 1e-14, "kT = 5 eV": 3.8e-14, "kT = 10 eV": 1.3e-13}, "agreement": "Its first level, at 6.24 eV, is 5% below ωB97M-V's vertical ionisation energy without its spin–orbit shift. Its peak is 18% above that on Hartree–Fock's levels, and its rate at kT = 3 eV is 45% above theirs."}, "in_ωB97M-V": {"dipole_moment_D": 0.96, "mean_polarisability_Å³": 13.3}, "atoms_in_ωB97X-D3(BJ)_Å": "Ta 0.000 0.000 0.000; N 1.718 -0.293 0.878; H 2.236 0.191 1.594; H 2.242 -1.113 0.569; N -1.444 1.308 0.103; H -2.232 1.151 -0.527; H -1.609 2.136 0.653", "run_times": ["ωB97X-D3(BJ) relaxations of a neutral species, with its vibrations, and its single points in four functionals and with spin–orbit coupling, and its ions at that structure, its Hartree–Fock orbitals and its dipole in small fields, in PySCF (7 atoms): 1,193 s on 4 vCPUs (AMD EPYC).", "ωB97X-D3(BJ) single points of a neutral and its cation, with the neutral's Hartree–Fock orbitals and G0W0 levels, in PySCF (7 atoms): 18 s on 4 vCPUs (AMD EPYC)."]}